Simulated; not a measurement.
{"formula": "Sr3Mg2Cu2As4", "space_group": "P-3m1", "property": "point defect", "of": {"defect": "Cu vacancy"}, "method": {"name": "DD-RSH-CAM supercell at one k-point, with the atoms held where r²SCAN left them after a search in PBEsol, and corrected for its size", "program": "VASP 6.6.1, with our DFT code for the band gap and the permittivities, and pydefect 0.10.1 for the correction"}, "notes": ["Charges from +1 to −1 were calculated, in a supercell of 77 atoms whose images lie 11.4 Å apart. There, at one mean-value k-point, away from Γ, VASP relaxed six defect structures with PBEsol, and then, with r²SCAN, the best at each charge that the defect held. A relaxation stops, often at its first step in the second functional, once it is predicted to gain under 4 meV more in the first or 8 meV in the second, and that gain is counted. One that runs out of steps may have up to 50 meV left. The size correction (after Kumagai and Oba) uses a static permittivity of 15.8 to 16.1 by axis."], "caution": "Some of these results are doubtful; see the notes after them.", "structure": {"cell": {"a": 4.317, "c": 15.979}, "sites": [["Sr", "1a", 0, 0, 0], ["Sr", "2c", 0, 0, 0.265], ["Mg", "2d", "1/3", "2/3", 0.4405], ["Cu", "2d", "1/3", "2/3", 0.867], ["As", "2d", "1/3", "2/3", 0.1325], ["As", "2d", "1/3", "2/3", 0.6113]], "relaxed_in": "r²SCAN", "starting_structure": "a calculated one from the Alexandria database"}, "values": {"host_band_gap_eV": 1.13, "stable_charges": [0, -1], "transition_levels": [{"charges": "0/-1", "above_valence_band_eV": null, "below_conduction_band_eV": null}]}, "ground_state": {"method": "r²SCAN", "program": "our DFT code", "energy_above_hull_meV_per_atom": 7, "magnetic_order": "none"}, "notes_on_the_results": {"notes": ["VASP then ran DD-RSH-CAM on two of the defect's structures and on the perfect cell, with the atoms held. Those are the states that were stable in r²SCAN or might become so, and the hybrid hasn't tested any other charge. The valence-band top is the perfect cell's highest level, moved by r²SCAN's step from its k-point to the true top, and the gap of 1.1 eV is DD-RSH-CAM's by our DFT code. DD-RSH-CAM's share of exact exchange falls from 100% at short range to 10% at long range, which is the inverse of the crystal's electronic permittivity, and is half way between at 0.4 Å. In our tests DD-RSH-CAM gives Cu₂O its measured gap, but makes those of CuCl, CuBr and CuI 0.5 to 0.8 eV too wide.", "A carrier that is widely spread in r²SCAN isn't shown to be localised in the hybrid. In so small a cell its exchange with itself and the size correction then make its level too deep, so that isn't settled. In our tests such acceptors came out 0.15 to 0.35 eV deeper than measured.", "As the Fermi level rises through the gap, the defect's charge goes from 0 to −1. (0/−1) isn't settled, and came out 0.10 eV above the valence-band top and 1.03 eV below the conduction-band bottom. No positive state was found to be stable in the gap.", "Counting from the valence-band top, the study from r²SCAN's energies, in HSE06's gap of 1.0 eV, has (0/−1) shallow, about 0.016 eV from the valence-band top by a hydrogen-like model.", "At a charge of −1, its 3 nearest As (at first 2.49 Å away) move about 0.1 Å outwards. At a charge of 0, with one unpaired electron, its 3 nearest As (at first 2.49 Å away) move about 0.1 Å outwards.", "The remaining notes are on the crystal's structure and ground state.", "At its size, the gap in r²SCAN is typically 20 to 40% too narrow, by our tests, and can be under half the real one."], "on_the_method": {"known_error": "This sort of defect wasn't checked systematically, but donors' levels deeper than 0.1 eV were 0.4 eV from measured ones on average, and anion vacancies' 0.2 eV."}}, "run_times": {"this_property": ["Our DFT code, r²SCAN DFPT permittivity and Born charges with their ground state (11 atoms, 98 k-points, 242-point k-mesh for the density and further k-points of its own for the field's response): 90 s on 16 vCPUs (AMD EPYC).", "Our DFT code, RPA@r²SCAN dielectric matrix at one q-point with its ground state (11 atoms, 4 k-points, 1,076 empty bands, 150 eV screening cutoff): 23 s on 16 vCPUs (AMD EPYC).", "Our DFT code, DD-RSH-CAM single point (11 atoms, 98 k-points): 80 s on 16 vCPUs (AMD EPYC).", "Our DFT code, DD-RSH-CAM's screened stand-in single point with band energies, 2 runs (11 atoms, 98 k-points, bands at 1 k-point): 93 s to 1.9 min each on 16 vCPUs (AMD EPYC).", "Our DFT code, r²SCAN single point (11 atoms, 54 k-points): 9 s on 4 vCPUs (AMD EPYC).", "Our DFT code, HSE06 single point with band energies, 2 runs (11 atoms, 98 k-points, bands at 1 k-point): 71 to 73 s each on 16 vCPUs (AMD EPYC).", "Our DFT code, r²SCAN single point with band energies (11 atoms, 98 k-points, bands at 4 k-points): 9 s on 4 vCPUs (AMD EPYC).", "Our DFT code, r²SCAN DFPT Γ-point phonons, permittivity and Born charges with their ground state (11 atoms, 98 k-points, 242-point k-mesh for the density and further k-points of its own for the field's response): 2.4 min on 16 vCPUs (AMD EPYC).", "pydefect, finite-size charge corrections, 8 runs: 2 to 3 s each on 4 vCPUs, summing to 21 s.", "Its runs, timed or not, include those on the perfect crystal, and the semilocal search for the defect's structures."]}}